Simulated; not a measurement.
{"fragment": "CH2OH", "formula": "CH3O", "covered_by": "acac*, 5 in the cell, or 3.1 a nm²", "abbreviations": {"acac": "acetylacetonate, C5H7O2"}, "face": "Ir(111)", "about": "Part of a network of reactions for the thermal atomic layer deposition of Ir on itself. The slab was cut from the crystal at rev-vdW-DF2's lattice (a = 3.859 Å), and is 11.1 Å thick, with its lowest 67% of atoms held. In rev-vdW-DF2's tests of this slab with Cl, CO and an adatom, a finer k-mesh than the energies' moved an energy of adsorption by up to 0.02 eV (1.0%), a wider cell (where the site was the same) by 0.05 eV (2.3%), and more held layers by 0.06 eV (2.9%), where the percentages are of those energies' mean size.", "method": "Plane-wave PAW DFT in our DFT code. rev-vdW-DF2 made the structures and vibrations, from starts that learned potentials proposed, and r²SCAN+rVV10, optB88-vdW and RPBE are single points on those structures. optB88-vdW is close kin to rev-vdW-DF2, so their agreement shows little. RPBE has no dispersion, so it binds large fragments too weakly, to the slab and to each other. A star marks what is adsorbed. Energies are electronic, with no zero-point energy unless they say so. PET-MAD ran with D3 dispersion. The slab is Ir150, with its lowest 100 atoms held, in a cell of 1.61 nm² by 30 Å, with a dipole correction. Its k-mesh is 2×2 shifted for structures and 3×3 shifted for energies, which are extrapolated from a Gaussian smearing of 0.2 eV. Each energy had a search for lower electronic states. rev-vdW-DF2's also tested for a magnet, and the other methods have spin only where it found one. In a bond or a structure the slab's atoms are marked (s) and the layer's (l), and z is from the slab's highest atom under the layer alone. Atoms count as bonded within 1.22 times the sum of their covalent radii plus 0.1 Å, and hollows of different stacking aren't told apart. Wavenumbers are with the slab held still, so by the reduced mass the stretch of a bond to one of its atoms is too low, by up to about half where that atom is much the lighter. The layer is held still too, so the stretch of a heavy atom's bond to one of its light atoms can be several times too low. The layer's copies are spectators, and whatever the equation names is added to them. Every structure has that same count, which stay whole on the slab but are arranged anew, and its energy is taken against the layer alone, as its own search arranged it, which needn't be the lowest way. What is added can squeeze the spectators into the rest of a small cell, which can cost more than on a wide face at this coverage. Only a metal atom that is added, bare or in a complex, may bond to spectators, and not if one of its ligands is their like. Any other bond to one counts as another species, and so as another step. Whether such a layer would form, or last at a process's temperature, isn't tested here.", "the_layer_alone_in_rev-vdW-DF2": {"copies_by_their_bonds": {"C to 1 Ir; O to 1 Ir (×2)": 3, "C to 1 Ir (×2); O to 1 Ir (×2)": 2}}, "known_errors": ["Against 9 binding energies of H, O and small molecules on Ru, Rh and Ir, derived from measurements, the mean absolute error was 0.33 eV (29% of the mean size) in rev-vdW-DF2, 0.49 (43%) in r²SCAN+rVV10, 0.33 (29%) in optB88-vdW and 0.29 (25%) in RPBE. In rev-vdW-DF2, all of them were too strong. RPBE's error is mostly that of NH₃ and two alkanes, which it binds too weakly or not at all. In rev-vdW-DF2, 7 differences between them of over 0.2 eV (0.61 on average) were 25% off, and 100% had the right sign. So rev-vdW-DF2 missed our pass mark (0.2 eV and 25%, with differences under 50% off and 85% right in sign). Trends between faces are barely tested. No measured case had a halogen, a precursor or a large ligand, or was on Mo or a compound.", "That check is of clean faces. Among spectators only two values were checked, water's binding among O on Ru and CO's barrier to burning among O on Rh (with 0.44 of a layer, against the measured 0.5), and the mean absolute error was 0.18 eV (20% of the mean size) in rev-vdW-DF2, 0.33 (37%) in r²SCAN+rVV10, 0.18 (21%) in optB88-vdW and 0.27 (30%) in RPBE. These are too few for a pass.", "A lower arrangement may exist. A fragment that is no step's reactant has seldom had such a start.", "Of 161 random states and tops on covered faces, a search twice as long from another seed found one lower by over 0.1 eV for 29 (18%), by 1.12 eV at most, and only a higher one for 25. It found one for 1 of the 2 that had none.", "In 14 random cases with no spin in the narrower cells, VASP's r²SCAN+rVV10 gave the saddles' heights over their two ends within 0.008 eV of this program's on average (1.0% of their mean size), and 0.04 eV at worst."], "search": "The learned potential PET-MAD relaxed 73 starts, and then 32 changes to the lowest. Some were set aside, as a spectator broke up (14 starts); it bonded to a spectator (4 starts); two spectators came within bonding distance (3 starts). Another learned potential relaxed the lowest again. DFT relaxed 4 of the proposed structures.", "reaction": "CH4(g) + H2O(g) → CH2OH* + 1.5 H2(g)", "its_energy_eV": {"covered": {"rev-vdW-DF2": 1.02, "r²SCAN+rVV10": 0.99, "optB88-vdW": 1.21, "RPBE": 2.79, "range": "1.80 eV, 120% of their mean size (0.22 eV without RPBE)", "signs": "agree"}, "clean": {"rev-vdW-DF2": 0.74, "r²SCAN+rVV10": 0.68, "optB88-vdW": 0.73, "RPBE": 1.61}}, "rise_from_the_clean_face_eV": {"rev-vdW-DF2": 0.28, "r²SCAN+rVV10": 0.31, "optB88-vdW": 0.47, "RPBE": 1.17, "range": "0.89 eV, 160% of their mean size (0.19 eV without RPBE)", "signs": "agree"}, "in_rev-vdW-DF2": {"bonded": "C to 1 Ir; O to 1 Ir", "bonded_on_the_clean_face": "C to 1 Ir; O to 1 Ir", "bonds_to_the_slab_Å": {"C1–Ir(s)": [2.08], "O4–Ir(s)": [2.24]}, "own_bonds_Å": {"C1–H2": 1.09, "C1–H3": 1.09, "C1–O4": 1.48, "O4–H5": 0.99}, "bader_charge_e": -0.09, "bader_charges_e": {"C1": 0.23, "H2": 0.05, "H3": 0.04, "O4": -1.0, "H5": 0.59}, "work_function_eV": {"the_layer_alone": 3.24, "with_it": 3.44}, "wavenumbers_cm-1": "209 237 329 334 551 712 789 818 1096 1165 1275 1407 3042 3121 3373", "to_the_nearest_spectators_Å": ["H5–O(l) 1.86", "H3–H(l) 1.88", "H2–H(l) 1.89"], "structure_Å": "C1 0.00 0.00 1.94; H2 0.32 -0.90 2.47; H3 0.35 0.91 2.43; O4 -1.48 0.01 2.03; H5 -1.70 0.96 2.22; Ir(s) 0.62 -0.07 -0.05; Ir(s) -2.08 -0.10 -0.12; O(l) -0.97 2.65 2.00; H(l) 1.98 1.40 3.23; H(l) 1.42 -2.19 3.30"}, "notes": ["Some of the clean face's values are from a cell of another width."], "run_times": ["a search for a fragment's layers with the learned potential PET-MAD (276 atoms): 7,503 s on 16 vCPUs (AMD EPYC).", "anneals by molecular dynamics, and relaxations with a learned potential, and not DFT (220 atoms): 168 s on one shared H100.", "relaxations with a learned potential, and not DFT, 2 runs (220 to 225 atoms): 3 to 5 s each on one shared H100.", "rev-vdW-DF2 relaxation of a slab in our DFT code, 9 runs (220 to 225 atoms): 433 to 1,463 s each on 16 vCPUs (AMD EPYC, Intel Xeon).", "a run of our DFT code that needed more memory (220 atoms): 724 s on 32 vCPUs (AMD EPYC).", "rev-vdW-DF2 single point on a slab in our DFT code, with a search for lower electronic states (220 atoms): 925 s on 60 vCPUs (Intel Xeon).", "a search for a fragment's poses with the learned potential PET-MAD (155 atoms): 432 s on 16 vCPUs (Intel Xeon).", "a search for a fragment's poses among spectators with the learned potential PET-MAD (225 atoms): 1,520 s on 16 vCPUs (Intel Xeon).", "rev-vdW-DF2 single point on a slab in our DFT code, with a search for lower electronic states, 2 runs (220 to 225 atoms): 1,008 to 3,268 s each on 32 vCPUs (AMD EPYC, Intel Xeon).", "r²SCAN+rVV10 single point on a slab in our DFT code, with a search for lower electronic states, 2 runs (220 to 225 atoms): 532 to 591 s each on 32 vCPUs (AMD EPYC).", "optB88-vdW single point on a slab in our DFT code, with a search for lower electronic states, 2 runs (220 to 225 atoms): 136 to 193 s each on 32 vCPUs (AMD EPYC, Intel Xeon).", "RPBE single point on a slab in our DFT code, with a search for lower electronic states, 2 runs (220 to 225 atoms): 128 to 175 s each on 32 vCPUs (AMD EPYC).", "rev-vdW-DF2 single point on a slab in our DFT code, with a search for lower electronic states (220 atoms): 176 s on 16 vCPUs (AMD EPYC).", "rev-vdW-DF2 force constants of an adsorbate by finite differences in our DFT code (225 atoms): 4,567 s on 16 vCPUs (Intel Xeon)."]}